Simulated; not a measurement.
{"formula": "BaAg2Se2", "space_group": "Pnma", "property": "lattice thermal conductivity", "of": {"temperature_K": 300}, "method": {"name": "the phonons' Boltzmann equation with three-phonon, four-phonon and isotope scattering, and wave-like tunnelling between branches, on forces from r²SCAN+rVV10", "program": "The DFT code, phono3py 4.13 and FourPhonon 1.3, with our own scripts for the force constants", "known_error": "In our tests near 300 K, some in PBEsol, crystals that were too anharmonic for this method or had imaginary modes came out at 0.3 to 4 times the measured value."}, "notes": ["The crystal is taken as perfectly ordered, and any mixing of its elements on one kind of site, as in a solid solution, would usually lower the conductivity, and greatly if their masses differ widely.", "An element's sites are numbered in the order in which the structure lists them.", "Wavevectors q are in the reciprocal axes of the conventional cell.", "The remaining notes are on the crystal's structure and ground state.", "r²SCAN+rVV10 puts Cu's and Ag's filled d levels too high, so such a compound's gap is typically 0.6 to 1.1 eV too narrow, and can close."], "caution": "Some of these results are doubtful; see the notes after them.", "structure": {"cell": {"a": 10.395, "b": 4.364, "c": 11.223}, "sites": [["Ag", "4c", 0.0582, 0.25, 0.0857], ["Ag", "4c", 0.0646, 0.25, 0.5494], ["Ba", "4c", 0.254, 0.25, 0.807], ["Se", "4c", 0.3167, 0.25, 0.5182], ["Se", "4c", 0.4811, 0.25, 0.1883]], "relaxed_in": "r²SCAN+rVV10", "starting_structure": "a calculated one from the Alexandria database"}, "values": {"conductivity_W_per_m_K": null}, "ground_state": {"method": "r²SCAN+rVV10", "program": "dft", "energy_above_hull_meV_per_atom": 0, "magnetic_order": "none"}, "notes_on_the_results": {"notes": ["The conductivity isn't settled, since at 300 K the calculated widths of its phonons are on average 10.5% of their frequencies, and we trust this perturbation theory only up to 8%. The fitted force constants give no imaginary phonon.", "The solution itself came to 0.43 W/(m K), as a mean over directions. That and the figures below may be far off, and count as no values. In our tests, crystals that were too anharmonic mostly came out at 0.4 to 0.9 times their measured conductivities, but CuI at 4 times. The force constants were fitted to the forces in 70 randomly displaced supercells, with Born charges found by perturbation theory with r²SCAN.", "By direction, the solution came to 0.37 W/(m K) along a, 0.48 along b and 0.44 along c.", "The heat capacity is 1.59 MJ/(m³ K). In displacements as large as classical thermal motion's, the cubic forces are 28% of the harmonic ones. The strongest bonds set that figure, which says little of a loosely held atom. Over all the modes, most of which carry little heat, the phonons' widths are on average 10.5% of their frequencies. Four-phonon collisions make 28% of the scattering of those that carry the heat.", "Half of the heat is carried by phonons below 25 cm⁻¹, and nine tenths below 85, in a spectrum that reaches 191. Half is carried by free paths of over 7.4 nm, in modes that hold 0.44% of the heat capacity. Half is carried by phonons that are faster than 1.5 km/s, and half by those that live longer than 4.8 ps. These medians follow whichever modes still carry the heat, so more scattering can raise them.", "By frequency, in steps of 20 cm⁻¹ from zero, the shares of the heat are 28, 41, 12, 8, 5 and 2%, with 4% above 120. By branch, counted from the lowest at each wavevector, the first 6 carry 12, 27, 6, 12, 1 and 8%, and the other 54 together 34%.", "These are the 8 modes with the largest shares of the heat on this mesh of 325 wavevectors, each with its number of equivalent wavevectors, its frequency, speed and lifetime, and their joint share: branch 4 at q = (0, 0, 1/5), ×2, 21 cm⁻¹, 3.3 km/s, 16 ps, 5.8%; branch 6 at q = (1/5, 0, 1/5), ×4, 30 cm⁻¹, 3.1 km/s, 9.6 ps, 5.7%; branch 2 at q = (0, 0, 1/5), ×2, 11 cm⁻¹, 1.8 km/s, 36 ps, 4.1%; branch 2 at q = (1/5, 0, 0), ×2, 12 cm⁻¹, 1.8 km/s, 28 ps, 3.5%; branch 3 at q = (0, 1/13, 0), ×2, 21 cm⁻¹, 3.4 km/s, 8.6 ps, 3.3%; branch 4 at q = (1/5, 0, 0), ×2, 21 cm⁻¹, 3.1 km/s, 8.5 ps, 3.2%; branch 2 at q = (0, 1/13, 1/5), ×4, 15 cm⁻¹, 1.6 km/s, 19 ps, 3.1%; branch 2 at q = (1/5, 1/13, 0), ×4, 15 cm⁻¹, 1.6 km/s, 17 ps, 2.8%. The modes nearest Γ also stand for the longer waves that the mesh misses, so their shares, and those of the lowest frequencies, depend on the mesh. The four-phonon rates are sampled at random, so the lifetime and share of a mode that is scattered mostly that way can be far off.", "It would be 32% higher without four-phonon scattering, the same with one isotope of each element, and the same by relaxation times, which treat every collision as resisting the flow. Tunnelling between modes gives 39% of it, or 0.17 W/(m K), which is left out of the shares of the heat above. Our own correction for the longest sound waves, which phono3py's mesh samples poorly, gives 11% of the conductivity. In grains of 100 nm, whose walls scatter every phonon, it is 0.39 W/(m K), or 91% as much. That includes 0.17 W/(m K) of tunnelling, which was calculated again with the walls' scattering added to the modes' widths. Of the heat in those grains, tunnelling aside, half is carried below 29 cm⁻¹ and nine tenths below 91, and the lowest three branches carry 42%. With tunnelling, the conductivity within such a grain is 0.34 W/(m K) along a, 0.46 along b and 0.38 along c. Tunnelling isn't calculated again for the mean values without four-phonon scattering and with one isotope of each element, but is held at 0.17 W/(m K).", "By the fitted force constants, the lowest optical mode at Γ is 20 cm⁻¹, moving the atoms mostly along b, with 47% of its kinetic energy on Ag (47% on Ag1), 27% on Se (27% on Se1) and 25% on Ba; and the lowest mode of the waves that double the cell, at q = (1/2, 0, 0), is 17 cm⁻¹, moving the atoms mostly along b, with 44% of its kinetic energy on Ag (35% on Ag1), 29% on Se (22% on Se1) and 28% on Ba. Under 40 cm⁻¹ the fit can be off by tens of cm⁻¹, and can hide a weak instability. A mode can be low because its atoms are heavy, so these shares needn't show which atom is held most loosely.", "At 300 K its phonons are strongly damped. Heat then also shifts their frequencies, which is left out, and can change the value by a third or more.", "A separate calculation of its harmonic spectrum, by frozen waves, found no imaginary mode at its own wavevectors."]}, "run_times": {"this_property": ["Drawing of randomly displaced supercells: 2 s on 4 vCPUs (AMD EPYC).", "r²SCAN+rVV10 single point, 74 runs: from 15 s (60 atoms, 2×2×2 k-mesh) to 3.0 min (100 atoms, 12 k-points) on 16 vCPUs, summing to 67 min.", "r²SCAN DFPT permittivity and Born charges with their ground state (20 atoms, 84 k-points, further k-points of its own for the field's response): 6.1 min on 16 vCPUs (Intel Xeon).", "phono3py and FourPhonon, phonon Boltzmann transport with three-phonon scattering and randomly sampled four-phonon processes, after a fit of force constants to given forces (20 atoms, 325 three-phonon q-points): 3.1 min on 16 vCPUs (AMD EPYC).", "Together these used 20 vCPU-hours."]}}